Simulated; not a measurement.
{"formula": "DyMoB4", "space_group": "Pbam", "property": "elastic stiffness", "method": {"name": "r²SCAN, from the stresses under strains of about 1% with the atoms relaxed, at 0 K", "program": "our DFT code", "known_error": "In our tests of r²SCAN on semiconductors and insulators without moments, the bulk modulus was typically 6% from the measured one (167 crystals), and the shear modulus 4%, mostly too high (57)."}, "notes": ["The constants are the independent ones, in Voigt's notation, with x along a and y in the plane of a and b.", "The first three moduli are a polycrystal's, as Hill's means of Reuss's and Voigt's bounds, and they give the sound speeds and the Debye temperature. The hydrostatic bulk modulus is a single crystal's, in the limit of zero pressure. The minimum conductivity is Cahill's estimate of what vibrations alone would carry in the same solid fully disordered, at high temperature, and isn't the crystal's.", "An elastically stable crystal can still have unstable vibrations.", "With 4f held in the core, any softening from those electrons' order or their response to a strain is left out. In our tests on 19 such crystals of trivalent lanthanides, eight of them elements, the bulk modulus was typically 4% from the measured one.", "The remaining notes are on the crystal's structure and ground state.", "Dy is calculated as trivalent, with its 4f electrons held in the core, so their moment and levels are left out. Its PAW file is pslibrary's, regenerated with an added f projector that was set by agreement with VASP.", "In an intermetallic compound, boride, carbide or silicide of a transition metal, the gap in r²SCAN can be too wide as well as too narrow."], "values": {"bulk_modulus_GPa": 224, "shear_modulus_GPa": 202, "young_modulus_GPa": 466, "poisson_ratio": 0.15, "elastically_stable": true, "elastic_constants_GPa": {"C11": 497, "C12": 85.1, "C13": 103, "C22": 493, "C23": 112, "C33": 427, "C44": 214, "C55": 211, "C66": 217}, "density_g_per_cm3": 7.92, "hydrostatic_bulk_modulus_GPa": 224, "bulk_modulus_bounds_GPa": [224, 224], "shear_modulus_bounds_GPa": [201, 203], "universal_anisotropy_index": 0.05, "bulk_over_shear_modulus": 1.11, "young_moduli_along_x_y_z_GPa": [465, 456, 387], "linear_compressibilities_along_x_y_z_per_TPa": [1.43, 1.41, 1.62], "longitudinal_sound_speed_km_per_s": 7.89, "transverse_sound_speed_km_per_s": 5.05, "mean_sound_speed_km_per_s": 5.55, "debye_temperature_K": 753, "minimum_lattice_thermal_conductivity_W_per_m_K": 2.1}, "structure": {"cell": {"a": 6.015, "b": 11.622, "c": 3.62}, "sites": [["Dy", "4g", 0.1272, 0.1495, 0], ["Mo", "4g", 0.1287, 0.4169, 0], ["B", "4h", 0.0241, 0.6934, 0.5], ["B", "4h", 0.1139, 0.5474, 0.5], ["B", "4h", 0.1337, 0.9681, 0.5], ["B", "4h", 0.2139, 0.814, 0.5]], "relaxed_in": "r²SCAN", "starting_structure": "a calculated one from the Materials Project"}, "ground_state": {"method": "r²SCAN", "program": "our DFT code", "energy_above_hull_meV_per_atom": 0, "magnetic_order_without_4f_moments": "none"}, "run_times": {"this_property": ["Our DFT code, r²SCAN relaxation in a fixed cell for the elastic constants, 6 runs (24 atoms, 1,254 k-points): from 3.2 min (5 steps) to 5.2 min (6 steps) on 16 vCPUs (AMD EPYC), summing to 24 min."]}}